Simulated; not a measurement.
{"formula": "La4O2Se3", "space_group": "C2/m", "property": "electric field gradients and quadrupole couplings", "method": {"name": "r²SCAN", "program": "dft", "known_error": "In our tests on 74 crystals, 83 quadrupole couplings of various elements lay typically 10% from the measured ones, and within 25% four times in five, though small ones can be far off."}, "notes": ["The gradients are for atoms at rest. Vzz is the tensor's principal value of largest size. A coupling is the size of eQVzz/h, for the isotope's tabulated quadrupole moment Q (Stone, IAEA, INDC(NDS)-0833, 2021). A site's number counts its element's sites in the structure's order."], "caution": "Some of these results are doubtful; see the notes after them.", "values": {"sites": {"La1": {"Vzz_1e21_V_per_m2": 15.7, "asymmetry": 0.22, "Vzz_axis": "at 78° to its shortest bond (to O)", "isotope": "139La", "quadrupole_coupling_size_MHz": 78.3, "highest_NQR_line_MHz": 16.7}, "La2": {"Vzz_1e21_V_per_m2": -3.79, "asymmetry": 0.16, "Vzz_axis": "at 18° to its shortest bond (to O)", "isotope": "139La", "quadrupole_coupling_size_MHz": 18.9, "highest_NQR_line_MHz": 4.04}, "O": {"Vzz_1e21_V_per_m2": 0.4, "asymmetry": 0.02, "isotope": "17O", "quadrupole_coupling_size_MHz": 0.246, "highest_NQR_line_MHz": 0.074}, "Se1": {"Vzz_1e21_V_per_m2": 5.59, "asymmetry": 0.68}, "Se2": {"Vzz_1e21_V_per_m2": -3.02, "asymmetry": 0.35}}}, "structure": {"cell": {"a": 13.44, "b": 4.111, "c": 9.272, "beta": 122.49}, "sites": [["La", "4i", 0.107, 0, 0.3967], ["La", "4i", 0.3152, 0, 0.8914], ["O", "4i", 0.3101, 0, 0.6294], ["Se", "2a", 0, 0, 0], ["Se", "4i", 0.3855, 0, 0.2806]], "relaxed_in": "r²SCAN", "starting_structure": "a calculated one from the Alexandria database"}, "ground_state": {"method": "r²SCAN", "program": "dft", "energy_above_hull_meV_per_atom": 85, "magnetic_order": "none"}, "notes_on_the_results": {"notes": ["At O, Se1 and Se2, a coarser mesh of k-points may change the gradient by up to a quarter, or by 0.04 × 10²¹ V/m² where it is small."]}, "run_times": {"this_property": ["r²SCAN single point with electric field gradients, 2 runs (9 atoms): 27 s (882 k-points) and 44 s (1,944 k-points) on 16 vCPUs (Intel Xeon)."]}}